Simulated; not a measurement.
{"capacitor": "A film of wurtzite AlN (0001), 8 cation planes thick, at the polar bulk's lattice, between N-ended VN(111) electrodes", "model": "It's a periodic stack at 0 K, which starts as one domain with abrupt, coherent interfaces, though the search may move their outermost anions. One slab of the electrode joins the film's top to the next image's bottom, which shorts the capacitor. The cell's area is 58.3 Å², each plane has 7 of the film's cations, and the electrodes are strained onto it. Unless a change is named, the film starts stoichiometric, in whole bilayers. Polarisation is counted from the flat, layered form's, so it points to the metal-polar face.", "method": "Plane-wave PAW DFT in VASP 6.6.1 at 520 eV, with 4 irreducible k-points, Gaussian smearing of 0.15 eV and no spin. For each face the learned potential PET-MAD proposed structures, from a basin-hopping search of the registry and the outermost atoms' places, at one orientation of the electrode. Where it found several low ones, they were ranked by three DFT steps each, in a film of 6 cation planes whose middle was held as in the bulk. The whole stack's atoms and its third cell vector were then relaxed in r²SCAN+rVV10, with PET-MAD proposing the steps. Every other method is a single point on that structure. A barrier is the distance from the Fermi level to the film's band edge, extrapolated to its outermost cations along the straight line of the electrostatic potential at its middle's atoms, whose slope is the field. In a polar (001) fluorite that line is fitted with a tail from each face, which falls to 31% a plane, so its field is the one that the middle would have without the faces' distortions. r²SCAN+rVV10's edges are those of a crystal that repeats the film's middle, on a Γ-centred mesh and without spin–orbit coupling. Each other method's edges are those, moved by its difference from r²SCAN+rVV10 in the bulk. r²SCAN+rVV10, PBEsol, LDA and RPBE, whose gaps are too small, are each self-consistent in the whole stack. The values with HSE06's edges keep r²SCAN+rVV10's potential and Fermi level in the stack. The polarisation is the Berry phase of the crystal that repeats the middle, and the displacement field adds the electrons' response to the film's field, by PBEsol's optical permittivity. A layer's offset is null where it lacks a fifth or more of the bulk's anions. A contact is a pair within 1.2 times the sum of its covalent radii, and isn't a bond where anions lie between two metals.", "known_errors": "These ideal interfaces miss our marks against measured ones, which are rough, oxidised and full of defects. Our 52 barriers with HSE06's edges are a mean of 0.6 eV (28%) off, counting three that we couldn't calculate as wholly wrong, and their changes between electrodes 0.47 eV (94%), with 71% of signs right. In GaN the Fermi level always came out too near the valence band, by up to 1.2 eV. In our own tests, HSE06 in the whole stack differed from its edges alone by a mean of 0.15 eV, and by up to 0.7 (25%). An electrode twice as thick moved two stacks' barriers by up to 0.07 eV (3%), and Quantum ESPRESSO matched VASP's PBEsol barriers to a mean of 0.01 eV (under 1%). The barriers' changes on switching also miss our mark. Eight are a mean of 0.7 eV (130%) from measured ones, which is worse than guessing no change. SrRuO₃'s screening length on BaTiO₃ is 2.1 and 3.4 times two measured ones. An electrode twice as thick moved two stacks' changes by 0.05 eV (14 and 10%). Faces of nearly the same energy can have very different barriers, and the search can miss a lower one. Between HfO₂, Hf₀.₅Zr₀.₅O₂ and ZrO₂ on one electrode, beyond the usual shift between those films, 30% of the barriers differed by over 0.25 eV (14% of their mean), and the worst by 2.5 eV, which can reverse the change on switching. So such a difference may come from the face that was found, and not from the film or electrode.", "numerical_checks": "The relaxation took 15 DFT points, and left a largest force of 0.031 eV/Å. A single point with spin ended with moments of up to 0.66 µB, on V, and an energy 0.240 eV a cell lower. A finer k-mesh moves PBEsol's barriers by up to 0.000 eV (0.0% of its gap), and the voltage across the film from 0.474 to 0.474 V (by 0%). Spin moves r²SCAN+rVV10's barriers by up to 0.007 eV (0.1% of its gap), and the voltage across the film from 0.530 to 0.519 V (by 2%).", "doubts": ["The electrode is strained by up to 5.6%.", "Some of these results are doubtful; see the notes after them."], "the_film's_bulk": {"lattice": "stress-free", "atoms_in_its_cell": 4, "that_cell's_r²SCAN+rVV10_edges_A": [3.101, 3.101, 4.968], "angles_deg": [90.0, 90.0, 120.0], "gaps_eV": {"r²SCAN+rVV10": 4.93, "PBEsol": 4.22, "LDA": 4.32, "RPBE": 4.34, "TASK": 6.01, "HSE06": 5.67}, "the_polar_phase's_r²SCAN+rVV10_polarisation_across_the_film_uC_per_cm2": 135.2, "its_PBEsol_optical_permittivity": 4.7}, "the_electrodes": {"crystal": "rock-salt VN", "face": "N-ended VN(111)", "r²SCAN+rVV10_bulk_a_b_c_A": [4.097, 4.097, 4.097], "principal_strains_to_fit_the_film_percent": [-5.6, -5.6], "atomic_planes": 9, "atoms_in_its_first_plane": {"N": 9}}, "on_switching": {"about": "The downward state is the upward one inverted. Each polarity has its own lowest interfaces, so these include any change in their bonding or registry, which a real electrode may not follow. The effective screening length is ε₀ times the barrier's change over the displacement field's, and is negative where that bonding outweighs the imperfect screening.", "either_electrode": {"electron_barrier_with_the_polarisation_pointing_away_less_towards_it_eV": {"r²SCAN+rVV10": -0.53, "PBEsol": -0.47, "LDA": -0.48, "RPBE": -0.48, "the_methods_agree_in_sign": "yes", "PBEsol_on_a_finer_k-mesh": -0.47, "r²SCAN+rVV10_with_spin": -0.52}, "r²SCAN+rVV10_effective_screening_length_A": -0.017}}, "polarised_upwards": {"outcome": "It stays polar, with 101% of the bulk's polarisation across its middle.", "between_the_outermost_cation_planes_A": 17.47, "barriers_at_the_bottom_and_top_eV": {"HSE06's edges on r²SCAN+rVV10's line-up": {"for_electrons": [3.67, 4.2], "for_holes": [2.02, 1.49]}, "r²SCAN+rVV10": {"for_electrons": [3.57, 4.1], "for_holes": [1.37, 0.84]}, "PBEsol": {"for_electrons": [3.02, 3.5], "for_holes": [1.22, 0.74]}, "LDA": {"for_electrons": [3.13, 3.61], "for_holes": [1.21, 0.73]}, "RPBE": {"for_electrons": [3.11, 3.59], "for_holes": [1.24, 0.76]}, "PBEsol_on_a_finer_k-mesh": {"for_electrons": [3.02, 3.5], "for_holes": [1.22, 0.74]}, "r²SCAN+rVV10_with_spin": {"for_electrons": [3.58, 4.1], "for_holes": [1.37, 0.85]}}, "upward_field_in_the_film_MV_per_cm": {"r²SCAN+rVV10": 3.0, "PBEsol": 2.7, "LDA": 2.7, "RPBE": 2.7}, "r²SCAN+rVV10_in_the_middle": {"upward_polarisation_of_its_structure_at_no_field_uC_per_cm2": 136.5, "upward_displacement_field_uC_per_cm2": 137.8, "strain_across_the_film_percent": 0.1}, "r²SCAN+rVV10_cation_planes_from_the_bottom": {"height_A": [0.0, 2.52, 5.0, 7.49, 9.97, 12.46, 14.95, 17.47], "cations'_offset_above_their_layer's_anions_A": [0.57, 0.6, 0.59, 0.59, 0.59, 0.6, 0.6, 0.63], "that_offset_in_the_bulk_A": [0.59, 0.59, 0.59, 0.59, 0.59, 0.59, 0.59, 0.59], "states_at_the_Fermi_level_per_eV_and_cation": [0.0031, 0.00087, 0.00011, 2.6e-05, 6.4e-05, 0.00057, 0.0043, 0.012], "cations'_mean_Bader_charge_e": [2.39, 2.4, 2.4, 2.4, 2.4, 2.4, 2.4, 2.41]}, "r²SCAN+rVV10_interfaces": {"bottom": {"outermost_cations_to_the_electrode's_first_plane_A": 3.15, "that_plane's_buckling_A": 1.57, "outermost_non-metals'_heights_beyond_those_cations_A": {"N": [0.51, 0.52, 0.56, 0.56, 0.6, 0.61, 0.64]}, "contacts_from_the_film_to_the_electrode": [{"pair": "N–N", "per_nm2": 1.7, "shortest_and_mean_A": [1.45, 1.45]}, {"pair": "N–V", "per_nm2": 8.6, "shortest_and_mean_A": [1.89, 2.11]}, {"pair": "Al–V", "per_nm2": 15.4, "shortest_and_mean_A": [2.63, 3.01]}], "Bader_charge_of_the_electrode's_nearer_half_e_per_nm2": 2.81, "outermost_non-metals'_mean_Bader_charges_e": {"N": -2.05}, "search": "Of 192 structures relaxed on PET-MAD, no other was distinct and low enough to try in DFT."}, "top": {"outermost_cations_to_the_electrode's_first_plane_A": 1.81, "that_plane's_buckling_A": 0.21, "outermost_non-metals'_heights_beyond_those_cations_A": {"N": [-0.65, -0.65, -0.65, -0.64, -0.63, -0.63, -0.54]}, "contacts_from_the_film_to_the_electrode": [{"pair": "Al–N", "per_nm2": 12.0, "shortest_and_mean_A": [1.9, 1.98]}, {"pair": "Al–V", "per_nm2": 10.3, "shortest_and_mean_A": [2.92, 3.06]}], "Bader_charge_of_the_electrode's_nearer_half_e_per_nm2": -7.84, "outermost_non-metals'_mean_Bader_charges_e": {"N": -2.34}, "search": "PET-MAD relaxed 192 structures, and DFT tried 3. In J/m² over the chosen one they had 0.00, 0.08, 0.14 in r²SCAN+rVV10, roughly, and 0.00, 0.06, 0.25 on PET-MAD."}}, "r²SCAN+rVV10_structure": {"formula": "N101Al56V36", "cell_A": [[-1.55, 8.056, 0.0], [-7.752, 2.685, 0.0], [-1.972, 1.17, 32.386]], "only_these_atoms_are_printed": "those from 0.7 Å inside the outermost cations' planes to 3.7 Å outside", "atoms_x_y_z_A": "N -3.69 6.81 -3.46; N -7.80 3.28 -3.42; N -8.66 8.72 -3.36; N -5.73 5.26 -3.34; N -8.31 5.88 -3.34; N -2.86 1.43 -3.31; N -2.91 4.23 -3.16; N -5.18 2.55 -3.08; V -4.64 4.15 -2.52; V -1.11 4.55 -2.41; V -6.00 9.31 -2.02; N -6.68 7.63 -1.89; N -4.60 4.42 -0.64; N -3.20 1.73 -0.61; N -6.18 7.17 -0.60; N -7.73 4.43 -0.56; N -1.48 4.44 -0.56; N -3.03 7.10 -0.52; N -7.57 9.79 -0.51; Al -9.23 10.70 -0.15; Al -6.24 5.29 -0.08; Al -1.50 2.57 -0.08; Al -3.05 5.39 -0.01; Al -4.50 7.98 0.02; Al -7.72 8.07 0.12; Al -4.63 2.70 0.18; N -6.16 5.33 16.81; N -7.70 8.02 16.82; N -1.50 2.66 16.82; N -3.04 5.36 16.83; N -9.28 10.70 16.84; N -4.58 8.00 16.84; N -4.60 2.65 16.93; Al -7.70 6.23 17.37; Al -6.22 3.56 17.46; Al -3.00 3.60 17.47; Al -6.13 8.85 17.47; Al -4.59 6.20 17.49; Al -1.53 0.87 17.50; Al -1.49 6.26 17.51; N -3.01 7.14 19.21; N -2.49 4.35 19.25; N -5.70 8.10 19.26; N -5.02 5.40 19.26; N -1.98 1.69 19.26; N -7.04 3.61 19.27; N -8.25 8.97 19.27; N -7.67 6.24 19.27; N -4.55 2.69 19.43; V -2.01 5.92 20.36; V -4.56 6.88 20.36; V -0.91 0.55 20.37; V -4.05 4.18 20.39; V -3.52 1.46 20.39; V -7.18 7.73 20.40; V -6.13 2.34 20.40; V -1.46 3.23 20.40; V -6.62 5.08 20.41"}}, "notes_on_the_results": {"doubts": ["In this stack, the bottom electrode's planes 1 and 2, counted from the film, rearranged, with atoms up to 1.1 Å (rms) from its crystal's sites.", "In this stack, the top electrode's plane 1, counted from the film, slid over the next by 1.6 Å, out of its crystal's stacking."]}, "run_times": ["r²SCAN+rVV10 relaxation of the film's bulk crystal in VASP (4 atoms): 126 s on 32 vCPUs (AMD EPYC).", "r²SCAN+rVV10, PBEsol, LDA, RPBE, TASK band edges of the film's bulk crystal in VASP (4 atoms): 22 s on 32 vCPUs (AMD EPYC).", "HSE06 band edges of the film's bulk crystal in VASP (4 atoms): 49 s on 32 vCPUs (AMD EPYC).", "r²SCAN+rVV10 Berry phases and PBEsol optical permittivity of the film's bulk crystal in VASP (4 atoms): 206 s on 32 vCPUs (Intel Xeon).", "r²SCAN+rVV10 relaxation of an electrode's bulk crystal in VASP (8 atoms): 736 s on 16 vCPUs (AMD EPYC).", "search for an interface's structure with the learned potential PET-MAD, 2 runs (137 atoms): 581 to 760 s each on 32 vCPUs (AMD EPYC).", "first relaxation of a capacitor with the learned potential PET-MAD, 4 runs (165 to 193 atoms): 19 to 57 s each on 8 vCPUs (AMD EPYC, Intel Xeon).", "r²SCAN+rVV10 relaxation of a capacitor in VASP, with steps from PET-MAD, 5 runs (165 to 193 atoms): 2,614 to 6,078 s each on 32 vCPUs (AMD EPYC, Intel Xeon).", "r²SCAN+rVV10 single point of a capacitor in VASP, with Bader charges by critic2 (193 atoms): 2,031 s on 32 vCPUs (AMD EPYC).", "PBEsol, LDA, RPBE single points of a capacitor in VASP (193 atoms): 1,920 s on 32 vCPUs (AMD EPYC).", "PBEsol single point of a capacitor in VASP (193 atoms): 1,152 s on 32 vCPUs (AMD EPYC).", "r²SCAN+rVV10 single point of a capacitor with spin in VASP (193 atoms): 2,813 s on 32 vCPUs (AMD EPYC).", "single points of a capacitor in VASP, with no result: 2,237 s on 32 vCPUs (AMD EPYC).", "r²SCAN+rVV10 band edges and Berry phase of a crystal that repeats the film's middle in VASP (4 atoms): 37 s on 32 vCPUs (Intel Xeon)."]}